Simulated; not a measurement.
{"formula": "Ag2TcCl4F2", "space_group": "C2/m", "property": "refractive index and optical absorption", "method": {"name": "r²SCAN+rVV10 by independent particles, moved to HSE06's gap, without excitons, local fields, phonons or spin–orbit coupling", "program": "dft", "known_error": "We have no test on magnets, and in our tests on 54 other crystals with direct gaps over 1.2 eV, it missed the refractive index measured below the gap by 3% on average."}, "notes": ["In a magnet one shift for all transitions is crude, and those within an ion's own shell, which colour many such crystals, are missing.", "The onsets share the error of HSE06's gap. In our one test on a magnet of a 4d or 5d metal HSE06's gap was about 2 eV wider than the measured one, and in 44 magnetic insulators of 3d metals it missed by 0.7 eV on average.", "The remaining notes are on the crystal's structure and ground state.", "Without a U, the gap in r²SCAN+rVV10 of a compound with moments on an open d shell can be several times too narrow.", "r²SCAN+rVV10 can choose the wrong magnetic order, or give one to a crystal that really has none."], "caution": "The crystal's structure or ground state is in some doubt; see the notes after the results.", "values": {"refractive_index_at_long_wavelengths": 2.13, "electronic_permittivity": 4.52, "refractive_index_at_589_nm": 2.22, "refractive_index_at_589_nm_by_polarisation": {"at 38° from c": 2.04, "at 42° from a": 2.26, "along b": 2.36}, "birefringence_at_long_wavelengths": 0.246, "birefringence_at_589_nm": 0.323, "abbe_number": null, "onset_of_direct_absorption_at_1_per_μm_eV": 2.85, "onset_above_band_gap_eV": 0.14, "onset_of_direct_absorption_at_10_per_μm_eV": 3.26, "direct_absorption_at_589_nm_per_μm": 0, "efficiency_of_an_ideal_solar_cell_0.5_μm_thick_by_direct_absorption_percent": 5.9}, "structure": {"cell": {"a": 10.425, "b": 6.684, "c": 4.746, "beta": 93.81}, "sites": [["Ag", "4i", 0.34, 0, 0.2501], ["Tc", "2a", 0, 0, 0], ["Cl", "8j", 0.1234, 0.2581, 0.2296], ["F", "4i", 0.1248, 0, 0.724]], "relaxed_in": "r²SCAN+rVV10", "starting_structure": "a calculated one from the Alexandria database"}, "ground_state": {"method": "r²SCAN+rVV10", "program": "dft", "energy_above_hull_meV_per_atom": 75, "magnetic_order": "antiferromagnetic"}, "notes_on_the_results": {"notes": ["Every transition is moved up by 1.28 eV, which makes the least direct gap 2.73 eV, as in HSE06. That is also its band gap, to within 0.02 eV.", "The transition across r²SCAN+rVV10's least direct gap is forbidden or nearly so: its Kane energy 2|p|²/m is under 0.01 eV. The first transition at that point whose mean Kane energy is 1 eV or more lies 2.70 eV higher.", "Some polarisation reaches 1 per μm at 2.80 eV, and each has done so by 3.25 eV. But they don't all reach it at once until 3.57 eV.", "Up to 10 eV, the mean ε₂, smoothed by 0.1 eV, has peaks of 1.7 at 3.4 eV, 1.8 at 3.8 eV, 4.5 at 6.0 eV and 4.6 at 6.8 eV.", "The mean index rises by 0.0961 from 656 to 486 nm, for an Abbe number of 12.7, which doesn't count, since the crystal absorbs at or near those wavelengths.", "Sunlight (AM1.5G) offers 3.9 mA/cm² above the band gap of 2.71 eV, of which a film 500 nm thick on a mirror, with no reflection at its front, absorbs 2.7. With only the radiative loss of a perfect absorber with that gap, a film's efficiency would be 5.9%.", "The remaining notes are on the crystal's structure and ground state.", "The crystal's relaxation moved far from the starting structure.", "The crystal's strongest bonds, judged by their lengths, formed layers before its relaxation, and now form a three-dimensional network."]}, "run_times": {"this_property": ["HSE06 single point with band energies (18 atoms, 24 k-points, bands at 7 k-points, spin-polarised): 81 s on 16 vCPUs (Intel Xeon).", "r²SCAN+rVV10 single point with independent-particle optics (18 atoms, 126 k-points, 171 bands, k·p interpolation between the k-points, spin-polarised): 1.8 min on 16 vCPUs (Intel Xeon).", "r²SCAN+rVV10 single point with independent-particle optics (18 atoms, 126 k-points, 1 k-point for the optics, 35 empty bands, spin-polarised): 42 s on 16 vCPUs (Intel Xeon).", "Together these used 61 vCPU-minutes."]}}